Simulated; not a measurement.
{"film": "amorphous In–Ga–Zn oxide (In:Ga:Zn = 1:2:1)", "defect": "one H in an oxygen vacancy", "series": "Single H atoms in oxygen vacancies in amorphous In–Ga–Zn oxide (In:Ga:Zn = 1:2:1), from site to site", "method": "Plane-wave PAW DFT in our DFT code, at the one k-point (¼, ¼, ¼) and at the film's own fixed lattice. r²SCAN found the structures, with the middle of a smooth cutoff at 330 eV in the searches and then at 540 eV. HSE06, DD-PBE0 and HISS are single points at those structures, at 510 eV. DD-PBE0 has 1/ε∞ = 0.287 of exact exchange, by the film's calculated ε∞, and HISS is a double range-separated hybrid. An even number of electrons was relaxed without spin, and then tested for a lower magnetic state in r²SCAN, but in the hybrids only at saddles with a narrow gap. \"HSE06, relaxed\" is no single point, but has each structure converged again in HSE06. At each charge DFT relaxed starting structures about the site, and for a full shell that stayed there a learned potential proposed more. The lowest form at the site was taken, which needn't be the lowest in the cell. Where hops were searched, it then settled, step by step, into any lower minimum that it reaches with its electrons kept, either over less than 0.2 eV or, if that minimum is no hop away, by a way no higher than its lowest hop. Values are for the settled form unless they say otherwise. Only forms with the H on metal were searched, and a hydroxyl beside trapped electrons may lie lower. Further electrons count as the defect's if a metal within 4.2 Å of the H has a good share of them, so their trap may be a new bond beside it. Some starts at −1 moved metals or an O by 1 to 3 Å to make room for one, and how fast such a form arises is unknown. The learned potential followed up only the first round of those starts, and only where that gave a new or lower form. A formation energy has the Fermi level at the conduction edge, counts O from ½O₂ and H from ½H₂ at rest, and has Kumagai and Oba's correction for a charge's images. A level (q/q′) is the Fermi level at which those charges tie. Levels are counted from the same method's conduction edge in the perfect cell, with its atoms at rest, so a negative one is in the gap and a positive one in the band. That edge is at Γ, from a 2×2×2 mesh. Electrons that spread over more than a quarter of the atoms are the band's, and give no value. Atoms' shares and charges, lengths and harmonic wavenumbers are r²SCAN's. A free energy adds the ideal gas and three modes for each atom that comes or goes, and no other change in the film's vibrations or edges. To see whether the glass itself had relaxed, each full shell's form was undone, with any missing O put back in the best of up to 25 holes. A form one hop away wasn't, and may include such a gain. It's the end of one of the lowest few hops, and others may end lower. In, Ga and Zn count as bonded to O within 2.65, 2.35 and 2.5 Å, and to H within 2.45, 2.2 and 2.25. A bond to O is broken or made if it passes that by 0.15 Å on both sides. Coordinates are in Å from the O, the vacant site, the H or the middle of two H.", "film's_making": "The film is modelled by 8 cubic, periodic and stoichiometric cells of 171 atoms, with no surface and no hydrogen of their own. A learned potential cooled each from a melt, at 10 K/ps from 1,900 to 700 K, at no pressure. r²SCAN relaxed the cells to zero pressure, though a cube keeps a shear stress of about 1 GPa, and aged them: it put a vacancy (neutral, and +2) or a proton at each O, or a hydride beside each metal atom, relaxed, undid that and relaxed again, and kept any form that was over 0.04 eV lower with no O–O or metal–metal bond. A wider search can still find lower ones. A sputtered or ALD film isn't made so, and its structure may differ.", "known_errors": "At 34 sites r²SCAN's search was repeated with twice the effort and another seed. Of their 60 forms, 49 kept their energy within 0.05 eV. Seven came out lower, by up to 0.4 eV (about 30% of r²SCAN's gap), and four higher, by up to 0.75. Forms in five compositions were relaxed again in cells eight times as large, in r²SCAN at the lower cutoff and with no new search. Some bare vacancies then gave their electrons to the band, and fell by 0.4 to 1.5 eV (30% of r²SCAN's gap or more), so the small cell can hold forms that a film wouldn't. They were all three neutral ones whose filled level lay within 0.3 eV of the conduction edge, three of 13 from there to 0.7, and seven of nine at +1 within 0.6, but none of 13 deeper forms. With electrons kept at the defect, 39 levels moved by 0.05 eV (root mean square; 4% of that gap), and 81 formation energies by 0.06, but 20 others, in which more than five atoms move over 0.5 Å, by 0.18 (15%). At the same structures, 16 r²SCAN levels differed in VASP by 0.04 eV, and 40 formation energies by 0.07 (root mean squares; 3 and 5% of the gap). From each method's conduction edge, 29 levels lay on average 0.57 eV higher in r²SCAN than in the RPA with G₀W₀'s edge, and 0.40 higher in HSE06 (19 and 14% of G₀W₀'s gap). DD-PBE0's and HISS's differed from the RPA's by 2 and 5% of it (root mean squares), though their gaps are 17% wider. Those tests were made before starts that rearrange the film were added at −1. With about twice the starts, that form's energy then stayed within 0.05 eV at 11 of 16 sites, fell at two, by up to 0.7 eV (about half of r²SCAN's gap), and rose at three, by up to 0.5. In cells eight times as large, 20 forms with two electrons trapped beside one H were relaxed again too. Five of the nine whose filled level lay over r²SCAN's conduction edge or within 0.3 eV of it gave them to the band, but none of 11 deeper ones. With their electrons kept, their levels moved by 0.05 eV (root mean square; 3% of r²SCAN's gap). ", "lab_check": "We found no measured thermodynamic level or formation energy of this defect in an amorphous film, so those and their trends with composition are unchecked. In crystalline ZnO, r²SCAN makes H on an O site a shallow donor, as is observed. Five of hydrogen's harmonic wavenumbers in crystalline ZnO and In₂O₃ were 5.3% from measured ones in r²SCAN (root mean square, with the stretches' anharmonicity taken out), which just misses our bar of 5%. This defect's two were 8% low and 5% high. HSE06's gap of amorphous InGaZnO₄ is 21% under measured ones, and DD-PBE0's and HISS's are 8 to 9% over.", "cell": {"atoms": "In18 Ga36 Zn18 O99", "side_Å": 12.97, "film's_density_g/cm³": 5.66}, "site": "cell 4, site 139 (Ga3), an O that was chosen at random, apart from its cell's others", "that_O_in_the_perfect_film": {"its_metals_(and_how_many_O_each_has)": "Ga at 1.82 Å (4 O), Ga at 1.85 Å (4 O), Ga at 2.09 Å (5 O)", "Bader_charge_e": -1.32, "electron's_potential_energy_over_the_mean_at_O_eV": -0.16, "atoms_within_3.5_Å_xyz": "O 0.00 0.00 0.00; Ga -0.66 -1.11 1.28; Ga 1.03 1.47 0.45; Ga -0.89 0.23 -1.87; O 0.80 0.56 -2.55; O 0.31 2.70 -0.78; O -2.26 1.24 -1.21; O -2.49 -0.57 1.58; O 2.82 0.96 0.46; O 0.53 -1.39 2.65; O -1.18 -2.76 0.48; O -1.17 -1.54 -2.36; O -0.96 0.96 2.88; O 1.05 2.64 1.85; Zn -3.29 0.78 0.27"}, "cell's_gap_eV": {"r²SCAN": 1.41, "HSE06": 2.56, "DD-PBE0": 3.64, "HISS": 3.5, "HSE06, relaxed": 2.61}, "calculated_static_permittivity_in_the_correction": 12.2, "charges": [{"charge": "+1", "starting_structures": "28", "hydrogen_is": "H on metal", "hydrogen": [{"nearest_O_Å": 2.72, "its_metals": "Ga at 1.55 Å (3 O)", "Bader_charge_e": -0.38}], "from_the_chosen_site_Å": 0.29, "film's_change": {"furthest_move": "Ga by 1.53 Å", "move_over_0.5_Å": "3 Ga", "bonds_broken": "1 In–O and 2 Ga–O", "bonds_made": "3 Ga–O"}, "atoms_within_3.5_Å_xyz": "H 0.00 0.00 0.00; Ga -0.66 -0.75 1.18; O 0.59 0.71 -2.56; Ga -1.22 0.38 -2.50; O -1.30 -2.49 0.44; O 0.36 -1.19 2.66; O -2.54 -0.28 1.51; O -2.35 1.34 -1.46; O -0.94 1.20 2.70; O 0.15 3.04 -0.89; O -1.38 -1.43 -2.69; Zn 1.96 -0.60 -2.67; Ga 1.81 2.89 -0.05; Zn -3.27 1.00 0.13; O 3.05 1.58 0.52", "H's_wavenumbers_cm⁻¹": [1969, 617, 565], "formation_energy_eV": {"r²SCAN": 3.37, "HSE06": 3.47, "DD-PBE0": 3.93, "HISS": 4.0, "HSE06, relaxed": 3.51}, "of_which_the_images'_correction_in_r²SCAN_eV": 0.1, "a_lower_form_one_hop_away": {"hop": "from H on metal to a hydroxyl", "barrier_in_r²SCAN_eV": 0.91, "formation_energy_eV": {"r²SCAN": 3.0, "HSE06": 2.98, "DD-PBE0": 3.47, "HISS": 3.62, "HSE06, relaxed": 3.01}}, "to_add_for_a_free_energy_eV": {"note": "Those two gases can't be in equilibrium together. In H₂, water sets a far lower potential for O, which wasn't calculated."}}, {"charge": "0", "starting_structures": "11, of which 7 gave electrons to the conduction band", "hydrogen_is": "H on metal", "hydrogen": [{"nearest_O_Å": 2.557, "its_metals": "Ga at 1.69 Å (4 O), In at 2.23 Å (4 O)", "Bader_charge_e": -0.43}], "trapped_electrons": {"of_the_highest_filled_level": "In with 4 O has 19% (and gains 0.49 e), Zn with 3 O has 17% (and gains 0.22 e), Ga with 4 O has 4% (and gains 0.16 e)", "closest_of_those_metals": "In–Zn at 3.02 Å, against 3.49 in the perfect film"}, "has_settled_at_another_O_site": {"its_metals_(and_how_many_O_each_has)": "Ga at 1.91 Å (4 O), Zn at 1.96 Å (4 O), In at 2.14 Å (6 O), In at 2.49 Å (6 O)", "Bader_charge_e": -1.31, "electron's_potential_energy_over_the_mean_at_O_eV": -0.34}, "from_the_chosen_site_Å": 1.91, "film's_change": {"furthest_move": "O by 3.74 Å", "move_over_0.5_Å": "2 O, 1 Zn and 4 Ga", "bonds_broken": "4 In–O, 1 Ga–O and 2 Zn–O", "bonds_made": "1 In–O, 2 Ga–O and 1 Zn–O"}, "trapped_electrons'_Kohn–Sham_level_eV": {"r²SCAN": -0.62, "HSE06": -1.22, "DD-PBE0": -2.17, "HISS": -1.81, "HSE06, relaxed": -1.16}, "formation_energy_eV": {"r²SCAN": 4.87, "HSE06": 4.79, "DD-PBE0": 4.86, "HISS": 5.18, "HSE06, relaxed": 4.79}}, {"charge": "−1", "starting_structures": "57, of which 22 gave electrons to the conduction band, 3 trapped their charge elsewhere in the film and 1 went to another place or bonding", "hydrogen_is": "H on metal", "hydrogen": [{"nearest_O_Å": 2.508, "its_metals": "Ga at 1.55 Å (3 O)", "Bader_charge_e": -0.41}], "trapped_electrons": {"of_the_highest_filled_level": "In with 4 O has 23% (and gains 0.79 e), Zn with 3 O has 19% (and gains 0.38 e)", "closest_of_those_metals": "In–Zn at 2.67 Å, against 3.49 in the perfect film"}, "from_the_chosen_site_Å": 1.18, "film's_change": {"furthest_move": "O by 4.00 Å", "move_over_0.5_Å": "2 O, 4 Ga, 1 In and 1 Zn", "bonds_broken": "3 In–O, 1 Ga–O and 2 Zn–O", "bonds_made": "2 In–O, 2 Ga–O and 1 Zn–O"}, "atoms_within_3.5_Å_xyz": "H 0.00 0.00 0.00; Ga 0.47 0.49 1.40; O -1.89 0.49 1.57; O 2.17 1.13 0.84; Ga -0.46 0.97 -2.38; O -0.65 -0.86 -2.52; In -0.67 -2.48 -1.01; O -1.53 2.05 -1.38; O 1.34 1.33 -2.38; Zn -2.51 1.71 0.17; O 1.08 -0.51 2.83; O -0.14 1.89 2.67; In -2.95 -1.25 1.05", "H's_wavenumbers_cm⁻¹": [1897, 792, 514], "trapped_electrons'_Kohn–Sham_level_eV": {"r²SCAN": -0.85, "HSE06": -1.51, "DD-PBE0": -2.46, "HISS": -2.07, "HSE06, relaxed": -1.51}, "formation_energy_eV": {"r²SCAN": 4.45, "HSE06": 4.08, "DD-PBE0": 3.69, "HISS": 4.05, "HSE06, relaxed": 4.05}, "of_which_the_images'_correction_in_r²SCAN_eV": 0.09, "to_add_for_a_free_energy_eV": {"note": "Those two gases can't be in equilibrium together. In H₂, water sets a far lower potential for O, which wasn't calculated."}}], "level_(+1/−1)_from_the_conduction_edge_eV": {"r²SCAN": 0.54, "HSE06": 0.31, "DD-PBE0": -0.12, "HISS": 0.02, "HSE06, relaxed": 0.27}, "that_level_with_the_lower_forms_one_hop_away_eV": {"r²SCAN": 0.73, "HSE06": 0.55, "DD-PBE0": 0.11, "HISS": 0.22, "HSE06, relaxed": 0.52}, "stable_charge_at_the_conduction_edge,_before_any_hop": {"r²SCAN": "+1", "HSE06": "+1", "DD-PBE0": "−1", "HISS": "+1", "HSE06, relaxed": "+1"}, "those_methods_agree_on_it": false, "formation_energy_of_this_site's_vacancy_with_no_H,_before_any_settling_elsewhere,_by_charge_eV": {"+2": {"r²SCAN": 4.15, "HSE06": 4.44, "DD-PBE0": 5.36, "HISS": 5.44, "HSE06, relaxed": 4.5}, "0": {"r²SCAN": 3.49, "HSE06": 3.27, "DD-PBE0": 3.32, "HISS": 3.56, "HSE06, relaxed": 3.28}}, "energy_of_filling_it_from_H₂,_for_each_H,_with_electrons_at_the_conduction_edge_eV": {"from charge 0 to +1": {"r²SCAN": -0.12, "HSE06": 0.2, "DD-PBE0": 0.61, "HISS": 0.45, "HSE06, relaxed": 0.23}, "from charge +2 to +1": {"r²SCAN": -0.78, "HSE06": -0.96, "DD-PBE0": -1.43, "HISS": -1.44, "HSE06, relaxed": -0.99}}, "notes": ["In DD-PBE0, the other charge is the stable one after that hop."], "note_on_the_runs": "A run of rough relaxations has up to four, with the time of all and the steps of the longest.", "run_times": ["rough r²SCAN relaxations of a search, in our DFT code, 25 runs (171 atoms): 92 to 778 s each on 8 vCPUs (AMD EPYC).", "relaxations with a learned potential, and not DFT, 2 runs (171 atoms): 6 to 7 s each on one shared H100.", "rough r²SCAN relaxations of a search, in our DFT code, 31 runs (171 atoms): 206 to 2,202 s each on 4 vCPUs (AMD EPYC, Intel Xeon).", "r²SCAN relaxation and single point, in our DFT code, 3 runs (171 atoms): 174 to 1,302 s each on 8 vCPUs (AMD EPYC, Intel Xeon).", "single points in HSE06, DD-PBE0, HISS, with the search for lower states, in our DFT code, 2 runs (171 atoms): 49 to 73 s each on one H200.", "HSE06 relaxation and single point, in our DFT code, 2 runs (171 atoms): 21 to 22 s each on one H200.", "r²SCAN force constants by finite differences, in our DFT code, 3 runs (171 atoms): 236 to 410 s each on 8 vCPUs (AMD EPYC, Intel Xeon).", "single points in HSE06, DD-PBE0, HISS, with the search for lower states, in our DFT code, 2 runs (171 atoms): 44 to 187 s each on one H100.", "HSE06 relaxation and single point, in our DFT code, 2 runs (171 atoms): 25 to 72 s each on one H100.", "the molecule O₂ in each method, in our DFT code (2 atoms): 88 s on one H200.", "the molecule H₂ in each method, in our DFT code (2 atoms): 43 s on one H200.", "rough r²SCAN relaxations of a search, in our DFT code (171 atoms): 12 s on one H200.", "r²SCAN relaxation and single point, in our DFT code (171 atoms): 13 s on one H200.", "single points in r²SCAN, HSE06, DD-PBE0, HISS, with the search for lower states, in our DFT code (171 atoms): 143 s on one H200.", "single points in HSE06, with the search for lower states, in our DFT code (171 atoms): 35 s on one H200."]}